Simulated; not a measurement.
{"material": "amorphous Zr₆₄Pt₂₃W₈Cu₅", "family": "amorphous metals", "design": {"base": "Zr", "second": "Cu", "second_percent": 5, "third": "Pt", "third_percent": 23, "fourth": "W", "fourth_percent": 8}, "nominal_atomic_percent": {"Cu": 5.0, "Pt": 23.0, "W": 8.0, "Zr": 64.0}, "method": "One cell of this glass, which learned potentials quenched from the melt and DFT then relaxed. One cell's values scatter about the glass's. So fast a quench leaves more disorder than a real glass has, and the composition may really crystallise or unmix. VASP then calculated the cells in r²SCAN at one k-point, without spin. A cell counts as relaxed if no force is over 0.15 eV/Å. For the moduli, our DFT code relaxed the atoms of this cell further, to a tolerance of 0.01 eV/Å, in r²SCAN at one k-point, at VASP's volume and with spin treated as in VASP. Atoms moved by up to 0.70 Å, so the moduli are of a slightly different structure from the other values'. Our DFT code then relaxed the atoms again under each of six strains, at ±1%. A cell gives no moduli if an atom then moves by over 0.15 Å. One k-point is coarse for a metal, so a finer mesh could move the moduli either way. The moduli are Voigt's averages, an upper bound. Neighbours are counted within the mean of their solid-angle shells, and their means are over the atoms. The mean bond length averages each kind of bond's median. The formation energy is from the elements' crystals and molecules, whose runs had their own cutoff and k-meshes, with no correction.", "check_against_measurements": {"summary": "Against measurements on amorphous metals, this method's mean error, and its root-mean-square error in a change, were: density 3% high and 9% (31 cases); Young's modulus 9% low and 17% (58 cases, and 2 with no value). Over amorphous materials of all sorts, they were 1% high and 2% for 50 bond lengths, and 1% high and 13% for 53 coordination numbers. No formation energy or thermal conductivity was compared. Magnetisations were compared almost only for alloys rich in Fe, Co and Ni. The spins start parallel, so a dilute alloy can keep a moment here and really be no ferromagnet, as Co₄₅Y₅₅ did, with 0.12 T. Moduli for which DFT relaxed the atoms under strain, as here, weren't compared with measurements. In those that were, a learned potential proposed how the atoms shift, which relaxes them less fully, and so gives stiffer values. So this record's method is probably further below measured moduli, on average, than that comparison shows.", "properties": {"density": {"bar": "missed, with an error in a change of 9%, against a bar of 5.5% and 80% for predicting no change", "least_change_taken_as_resolved": "10%"}, "Young's modulus": {"bar": "unchecked", "least_change_taken_as_resolved": "22%"}}}, "atoms_in_the_cell": {"Cu": 6, "Pt": 23, "W": 8, "Zr": 65}, "density_g_per_cm3": 9.889, "youngs_modulus_gpa": 69.548, "mean_coordination": 12.353, "mean_bond_length_angstrom": 3.066, "formation_energy_ev_per_atom": -0.422, "bulk_modulus_gpa": 124.595, "shear_modulus_gpa": 24.716, "failures": [], "structure_from_the_learned_potential": {"cubic_cell_side_angstrom": 12.732, "positions_angstrom": {"Cu": [[2.803, 5.774, 2.451], [0.511, 6.102, 3.056], [4.266, 5.924, 6.702], [1.155, 2.508, 5.941], [1.349, 0.863, 3.399], [5.518, 3.248, 3.373]], "Pt": [[2.651, 3.337, 3.596], [9.244, 1.176, 12.104], [6.503, 4.41, 1.078], [10.825, 10.708, 4.58], [8.077, 12.461, 9.702], [12.027, 12.276, 12.277], [11.984, 0.564, 7.683], [9.958, 2.032, 3.862], [2.411, 4.098, 7.81], [2.781, 6.197, 12.203], [12.064, 4.495, 5.866], [9.164, 10.025, 7.916], [1.648, 10.839, 0.267], [11.737, 7.92, 1.714], [5.598, 8.029, 5.658], [5.973, 6.024, 9.032], [4.516, 0.453, 6.753], [6.722, 12.124, 5.181], [0.437, 1.367, 10.377], [10.72, 4.18, 1.784], [10.283, 8.217, 5.835], [9.492, 5.558, 6.379], [7.897, 3.975, 8.905]], "W": [[5.206, 0.402, 9.533], [1.269, 10.473, 4.853], [4.49, 1.958, 11.478], [5.227, 7.929, 11.129], [9.622, 8.655, 12.366], [0.475, 8.717, 9.18], [5.283, 10.41, 10.371], [4.187, 0.393, 1.023]], "Zr": [[9.813, 2.938, 6.494], [4.37, 10.628, 5.434], [0.674, 11.548, 9.576], [8.916, 3.825, 12.625], [11.027, 1.41, 1.385], [8.244, 4.156, 3.43], [4.872, 3.458, 8.867], [5.207, 4.816, 11.475], [6.082, 8.817, 3.119], [12.001, 10.176, 7.051], [10.293, 4.997, 9.441], [7.227, 1.851, 4.781], [12.182, 6.758, 7.337], [10.848, 6.21, 12.54], [3.287, 10.968, 8.377], [2.59, 8.887, 10.761], [1.639, 8.087, 1.292], [4.132, 3.027, 5.91], [7.903, 6.608, 11.136], [8.232, 6.536, 1.626], [7.124, 9.192, 0.368], [6.489, 11.212, 7.794], [11.884, 0.395, 4.89], [1.411, 1.312, 0.649], [9.082, 12.274, 3.231], [5.095, 8.452, 8.248], [12.643, 3.239, 3.544], [12.294, 9.416, 11.938], [12.23, 11.044, 2.159], [10.032, 1.77, 9.454], [12.635, 3.298, 8.338], [4.943, 6.877, 1.053], [3.094, 6.281, 9.224], [2.741, 11.124, 2.738], [9.474, 12.561, 6.827], [6.795, 1.674, 1.491], [11.822, 3.279, 11.581], [9.522, 9.076, 2.683], [7.911, 6.995, 4.651], [2.132, 8.48, 6.896], [3.818, 3.372, 1.192], [10.698, 6.06, 3.846], [0.841, 4.727, 0.81], [2.238, 3.514, 10.969], [12.672, 8.363, 4.366], [5.109, 5.689, 3.974], [10.568, 8.129, 9.679], [8.113, 9.926, 5.404], [1.89, 5.399, 5.293], [0.388, 6.133, 10.502], [8.175, 7.337, 7.838], [6.811, 4.652, 6.447], [3.15, 8.137, 4.004], [7.123, 2.284, 10.781], [9.508, 11.328, 0.188], [7.898, 9.599, 10.272], [10.623, 11.387, 9.924], [4.133, 0.949, 3.722], [7.056, 1.633, 7.648], [4.31, 9.927, 0.463], [3.106, 12.251, 11.209], [2.548, 1.379, 8.636], [1.869, 12.608, 6.157], [6.378, 12.267, 12.104], [6.069, 11.597, 2.493]]}}, "structure_relaxed_by_dft": {"cubic_cell_side_angstrom": 12.724, "positions_angstrom": {"Cu": [[2.725, 5.801, 2.45], [0.367, 6.091, 2.908], [4.221, 5.965, 6.639], [1.19, 2.499, 5.872], [1.315, 0.798, 3.277], [5.443, 3.163, 3.298]], "Pt": [[2.593, 3.3, 3.54], [9.425, 1.204, 11.966], [6.515, 4.396, 1.133], [10.86, 10.713, 4.609], [8.062, 12.41, 9.724], [12.045, 12.248, 12.257], [11.912, 0.553, 7.744], [9.916, 1.969, 3.808], [2.417, 4.175, 7.705], [2.796, 6.167, 12.251], [12.085, 4.484, 5.901], [9.2, 10.074, 7.925], [1.619, 10.748, 0.249], [11.645, 8.069, 1.728], [5.649, 8.014, 5.708], [5.976, 6.04, 9.099], [4.557, 0.494, 6.806], [6.667, 12.137, 5.219], [0.452, 1.329, 10.353], [10.762, 4.208, 1.781], [10.243, 8.246, 5.864], [9.472, 5.561, 6.352], [7.884, 3.997, 8.964]], "W": [[5.231, 0.438, 9.56], [1.277, 10.501, 4.928], [4.506, 1.943, 11.578], [5.264, 7.94, 11.15], [9.656, 8.635, 12.42], [0.476, 8.678, 9.181], [5.333, 10.414, 10.426], [4.072, 0.463, 1.07]], "Zr": [[9.815, 2.95, 6.426], [4.344, 10.598, 5.426], [0.743, 11.464, 9.647], [8.943, 3.832, 12.665], [11.05, 1.364, 1.382], [8.222, 4.161, 3.517], [4.851, 3.461, 8.862], [5.275, 4.827, 11.488], [6.096, 8.844, 3.09], [12.03, 10.179, 7.085], [10.331, 5.021, 9.289], [7.208, 1.849, 4.706], [12.158, 6.774, 7.288], [10.924, 6.238, 12.516], [3.28, 10.957, 8.367], [2.63, 8.866, 10.774], [1.581, 8.04, 1.221], [4.142, 3.059, 5.871], [7.952, 6.572, 11.134], [8.29, 6.513, 1.637], [7.167, 9.21, 0.423], [6.465, 11.169, 7.819], [11.904, 0.397, 4.877], [1.429, 1.372, 0.532], [9.046, 12.212, 3.206], [5.048, 8.445, 8.309], [12.57, 3.204, 3.578], [12.248, 9.421, 11.848], [12.204, 10.936, 2.16], [9.902, 1.887, 9.314], [12.656, 3.2, 8.286], [4.972, 6.875, 1.063], [3.096, 6.247, 9.259], [2.719, 11.033, 2.718], [9.474, 12.52, 6.778], [6.884, 1.703, 1.474], [11.758, 3.175, 11.497], [9.458, 9.117, 2.811], [7.885, 7.016, 4.61], [2.142, 8.424, 6.937], [3.749, 3.492, 1.142], [10.668, 6.124, 3.869], [0.781, 4.614, 0.771], [2.246, 3.603, 10.933], [0.011, 8.329, 4.39], [5.137, 5.653, 3.932], [10.504, 8.128, 9.634], [7.956, 9.86, 5.469], [1.876, 5.391, 5.186], [0.383, 6.113, 10.457], [8.134, 7.378, 7.817], [6.808, 4.709, 6.502], [3.232, 8.113, 3.996], [7.151, 2.251, 10.824], [9.512, 11.357, 0.137], [7.901, 9.546, 10.266], [10.663, 11.535, 9.838], [4.066, 0.858, 3.844], [7.041, 1.652, 7.638], [4.354, 9.923, 0.508], [3.172, 12.173, 11.225], [2.593, 1.351, 8.683], [1.838, 12.629, 6.258], [6.369, 12.293, 12.196], [6.055, 11.643, 2.503]]}}, "run_times": ["tight r²SCAN relaxation in our DFT code, 6 runs (98 to 102 atoms): 57 to 334 s each on 16 vCPUs (AMD EPYC, Intel Xeon).", "r²SCAN relaxations in our DFT code at a strain of each sign, 30 runs (98 to 102 atoms): 122 to 523 s each on 16 vCPUs (AMD EPYC, Intel Xeon)."]}